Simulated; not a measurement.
{"formula": "CaHf(AsO4)2", "space_group": "C2/m", "property": "elastic stiffness", "method": {"name": "r²SCAN, from the stresses under strains of about 1% with the atoms relaxed, at 0 K", "program": "dft", "known_error": "In our tests of r²SCAN on semiconductors and insulators without moments, the bulk modulus was typically 6% from the measured one (167 crystals), and the shear modulus 4%, mostly too high (57)."}, "notes": ["The constants are the independent ones, in Voigt's notation, with x along a and y in the plane of a and b.", "The first three moduli are a polycrystal's, as Hill's means of Reuss's and Voigt's bounds, and they give the sound speeds and the Debye temperature. The hydrostatic bulk modulus is a single crystal's, in the limit of zero pressure. The minimum conductivity is Cahill's estimate of what vibrations alone would carry in the same solid fully disordered, at high temperature, and isn't the crystal's.", "An elastically stable crystal can still have unstable vibrations.", "The values leave out spin–orbit coupling.", "The remaining notes are on the crystal's structure and ground state.", "The gap in r²SCAN is typically 20 to 30% too narrow, by our tests."], "caution": "Some of these results are doubtful; see the notes after them.", "structure": {"cell": {"a": 8.372, "b": 5.594, "c": 7.188, "beta": 89.81}, "sites": [["Ca", "2a", 0, 0, 0], ["Hf", "2c", 0, 0, 0.5], ["As", "4i", 0.3594, 0, 0.2626], ["O", "4i", 0.2386, 0, 0.4499], ["O", "4i", 0.2726, 0, 0.058], ["O", "8j", 0.0242, 0.2499, 0.7165]], "relaxed_in": "r²SCAN", "starting_structure": "a calculated one, made by putting other elements into a structure from the Materials Project or the Crystallography Open Database and relaxing it with the learned potential PET-OMat"}, "values": {"bulk_modulus_GPa": 62.1, "shear_modulus_GPa": 41.5, "young_modulus_GPa": 102, "poisson_ratio": 0.23, "elastically_stable": true, "elastic_constants_GPa": {"C11": 79.2, "C12": 51.8, "C13": 29.2, "C22": 207, "C23": 50.8, "C33": 101, "C44": 58.7, "C55": 49.8, "C66": 33.1, "C15": 23.9, "C25": 18.9, "C35": 8.6, "C46": 10.8}, "density_g_per_cm3": 4.9, "hydrostatic_bulk_modulus_GPa": 51.8, "bulk_modulus_bounds_GPa": [51.8, 72.3], "shear_modulus_bounds_GPa": [37.7, 45.3], "universal_anisotropy_index": 1.4, "bulk_over_shear_modulus": 1.49, "young_moduli_along_x_y_z_GPa": [56.1, 162, 84.4], "linear_compressibilities_along_x_y_z_per_TPa": [11.7, 0.91, 6.66], "longitudinal_sound_speed_km_per_s": 4.9, "transverse_sound_speed_km_per_s": 2.91, "mean_sound_speed_km_per_s": 3.22, "debye_temperature_K": 398, "minimum_lattice_thermal_conductivity_W_per_m_K": 1.0}, "ground_state": {"method": "r²SCAN", "program": "dft", "energy_above_hull_meV_per_atom": 30, "magnetic_order": "none"}, "notes_on_the_results": {"notes": ["The crystal is so anisotropic that its polycrystal's bulk modulus, and what follows from that, is only a rough guide."]}, "run_times": {"this_property": ["r²SCAN relaxation in a fixed cell for the elastic constants, 9 runs (12 atoms, 120 k-points): from 8 s (2 steps) to 21 s (6 steps) on 16 vCPUs, summing to 2.4 min."]}}